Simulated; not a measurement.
{"formula": "La6CoPd2", "space_group": "P2_1/c", "property": "magnetic ground state among collinear orders", "method": {"name": "r²SCAN", "program": "dft", "known_error": "On metals of V to Ni other than oxides and halides in our tests, it told rightly whether a magnet has a net moment or is an antiferromagnet in 82 of 96, made strong magnets' net moments 14% too large on average, and gave moments to 13 of 22 that have no magnetic order. Its competing phases and elements may have used any of our builds. Put on one zero, their energies agreed within 0.13 meV per atom in nine of ten, but about one magnetic run in fifty ended in another state."}, "notes": ["The moments are spins alone, and a site's is that within a sphere whose radius is about 0.4 of its atom's shortest bond.", "A label such as La1 counts that element's sites, in the structure's order.", "Moments that are too large can reverse the polarisation's sign, as they do in iron.", "r²SCAN puts the magnetic metals Cr, Fe and Co too low in energy beside many of their compounds, so one that has been made can seem unstable, most of all where that element is among its competing phases.", "In our tests r²SCAN made most magnetic metals' net moments too large, a few by over half. A weak moment can be several times too large, and even a large one may not be real."], "caution": "Some of these results are doubtful; see the notes after them.", "structure": {"cell": {"a": 6.89, "b": 7.539, "c": 12.288, "beta": 120.7}, "sites": [["La", "4e", 0.1029, 0.0414, 0.2501], ["La", "4e", 0.2439, 0.68, 0.0707], ["La", "4e", 0.3694, 0.1757, 0.0613], ["Co", "2a", 0, 0, 0], ["Pd", "4e", 0.3234, 0.1117, 0.7703]], "relaxed_in": "r²SCAN", "starting_structure": "a calculated one from the Alexandria database"}, "values": {"magnetic_order": "ferromagnetic", "kind_of_order_is_decided_in_this_method": false, "net_moment_μB_per_formula_unit": 1.09, "magnetisation_T": 0.046, "site_moments_μB": {"La1": 0.04, "La2": 0.06, "Co": 0.13}, "spin_polarisation_at_fermi_level_percent": -11, "list_of_orders": [{"order": "parallel spins", "energy_meV_per_magnetic_atom": 0}, {"order": "no moments", "energy_meV_per_magnetic_atom": 22}]}, "ground_state": {"method": "r²SCAN", "program": "dft", "energy_above_hull_meV_per_atom": 38}, "notes_on_the_results": {"notes": ["By their coarse meshes of k-points, the list's energies can be several meV off.", "The polarisation is averaged over about 0.1 eV, and is negative since it favours the minority spin.", "The magnetic order is undecided, since a rougher run with opposed spins, which are slight within the atomic spheres, ended near or below parallel spins and wasn't followed up. The values are for the lowest of the other states. DFT often gives a metal weak moments that the real one lacks, so this one's may not be real.", "No state is clearly lower than this one, of those found from 11 collinear starts. The list's distances and energies, per Co, are from rougher runs with fewer k-points, on the structure relaxed from parallel spins. With the two compared states relaxed and with the full k-points, the best other state lies 12.9 meV per Co higher. Most of the moment lies outside the spheres of the atoms that count as magnetic, so these energies aren't couplings between those atoms' spins. One rougher run, whose opposed spins are slight within the atomic spheres, ended 1.9 meV per Co below parallel spins, and isn't counted among the other states. So parallel spins may lead by less or not at all."]}}